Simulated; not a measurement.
{"property": "capture of carriers at a defect's level", "host": "α-quartz SiO₂", "formula": "SiO2", "space_group": "P3_221", "defect": "Hf on a site of Si next to S on a site of O", "symbol": "Hf_Si–S_O", "level": "(+2/+1)", "series": ["Capture at the levels of Hf_Si–S_O in α-quartz SiO₂", "Capture at the (+2/+1) level of Hf_Si in α-quartz SiO₂, alone and with a neighbouring defect", "Capture at the (+2/+1) level of S_O in α-quartz SiO₂, alone and with a neighbouring defect"], "method": "Every value is calculated by DFT, and not measured, in our plane-wave PAW DFT code. Each is under its method's name: the screened hybrid HSE06; DD-r²SCAN, which is r²SCAN with a share of 1/ε∞ = 0.417 of unscreened exact exchange; the middle-range hybrid HISS; or plain r²SCAN, whose gap is too narrow. The cell has 144 sites, on r²SCAN's lattice, with one mean-value k-point and smooth cutoffs centred on 510 eV (HSE06 and HISS) and 540 eV (DD-r²SCAN and r²SCAN). Each charge's start came from a search of many sites, shapes and spins in r²SCAN and HSE06, on an earlier build. HSE06 relaxed those starts. To find two states that a downhill path joins, one charge's structure is then given the other charge and relaxed. Each method relaxed both states at those spins, and followed each along the line through the minima, with closed shells kept unpolarised. Lower electronic states were searched for at both minima's structures, and not at the other points. The points take a looser SCF tolerance than the default, which moved a test's energy by under 0.2 meV. Where the carrier leaves its orbital on the defect, the difference of the two curves is extended as a straight line. Levels have Kumagai and Oba's correction (Phys. Rev. B 89, 195205), and count from that method's own band edges. The ions beyond the cell are added, as a second vibration that a point charge displaces, to the relaxation energies, Huang–Rhys factors, light, barriers and cross-sections. Cross-sections follow Alkauskas, Yan and Van de Walle (Phys. Rev. B 90, 075202), on each method's anharmonic curves. All take HSE06's electron–phonon coupling with the bands within 26 meV of the edge, uncorrected for the cell's charge, and a point charge's Sommerfeld factor at HSE06's harmonic mean mass. That analysis is by our own code. There is no spin–orbit coupling, dispersion term, vibrational entropy or narrowing of the gap by vibrations.", "lab_check": {"result": "This kind missed most of the marks that were set before it was compared with measurements. Only its levels passed. The figures are HSE06's, mostly for Si, Ge and GaN, and no gate oxide or silicon nitride was checked.", "levels": "Passed in HSE06 and DD-r²SCAN, and missed in the other two. 55 of 57 were found, and missed by 0.13 eV on average (10% of the gap), and by up to 0.67. DD-r²SCAN's missed by 0.13, HISS's by 0.18 and r²SCAN's by 0.28. Differences within a host missed by 0.14 eV, which is 90% of their mean size, though those over 0.2 eV had the right sign in 93% of pairs. The only three in oxides (Ga₂O₃ and ZnO) were all about 0.4 eV too shallow (34 to 71% of their depth). HSE06's gaps of GaN and AlN are 8% too narrow, and the other hybrids' 5 to 16% too wide. Oxides' gaps may be further off.", "relaxation_energies": "Missed. 20 were too large by 0.17 eV on average (53% of the measured mean), as an offset and not a factor, and the other hybrids' were larger still. In GaN about 0.07 eV of that comes from how the measured ones are defined. Changes within a host were good to 28%, and those over 0.1 eV had the right sign in 96% of pairs. Ten phonon energies were 37% too low, largely as they leave out the ions beyond the cell.", "light": "Missed. All 16 energies were too low, by 0.45 eV on average (17%; DD-r²SCAN's missed by 12% and HISS's by 11%) and by up to 1.3 in ZnO, though changes over 0.2 eV within a host all had the right sign. Ten widths in GaN were within 11% on average, but their order was unreliable.", "cross_sections": "Missed badly. 30 of 44 got a value. The 16 that release under three times their relaxation energy were off by a median factor of 10, and by up to 10⁵. The other 14 were off by a median factor of about 6,000, and by up to 10¹⁰ or more, nearly all too low, as were all 7 at attractive centres.", "barriers": "Missed. The cross-sections' own had a value for only 11, which missed by 0.02 eV on average, or as much as their size. Of the 16 classical barriers on the curves, 8 were under 0.1 eV, and the rest were 0.12 to 2.3 eV. So a high barrier or a small cross-section here doesn't show that the real capture is slow."}, "known_error": "A random sample, of 69 levels of 25 defects, was repeated in HSE06 in a cell about twice as large, at one k-point. In gaps over 2 eV the levels moved by 0.3% of the gap on average, the relaxation energies by 1.5% of their mean and the barriers by 5% of theirs. In narrower gaps those were 1.3%, 7% and 27%, the last mostly in a few cases. Cross-sections typically moved under twofold, but at worst by over 10⁵ (in Ge). By the later, fuller set of those repeats, about one in nine distances between the minima, and one in seven Huang–Rhys factors, moved by 10% or more. Searching 26 crossings in all coordinates changed their barriers by about 20% of their mean, and lowered 5 by over 0.1 eV. In a small cell, VASP's HSE06 repeated 172 sums of the two relaxation energies to 0.3% of their mean in the wider gaps, and to 0.5% in the narrower. In one more it ended in another electronic state, and was 55% higher. A barrier that rests on an extended curve is rough. Searching 61 defects again, with three times the random moves, found a lower state at 7 of their 183 stable charges (4%).", "definitions": "Q is the mass-weighted distance along the straight line from the higher charge's minimum (x = 0) to the lower's (x = 1). A charge's relaxation energy is its energy at the other's structure above its own minimum. Its phonon energy is from the cell's curvature along Q about that minimum, and its Huang–Rhys factor counts the phonons in its relaxation. A barrier on the curves is the least classical energy at which the two states meet, with the carrier at its band's edge. Tunnelling or a crossing off the line can make a real activation energy far lower, and a repulsive centre's field adds to it. Marcus's is (released − λ)²/4λ, for the mean relaxation energy λ, where the two are within twofold. A capture is inverted if it releases more than the final charge's relaxation energy. Light's energies are vertical ones, between the level and that band's edge. They're given where they lie in the gap and both charges keep the carrier on the defect, and don't show that it glows. A width is at half height, for a Gaussian. It takes one vibration along the line for all those in the cell, and so is narrower than they would give wherever soft and stiff ones both take part. A cross-section is for direct capture by many phonons alone, into one final structure, and is the coefficient over √(3kT/m), with the density-of-states mass. It leaves out capture through excited or hydrogen-like states, other vibrations, Auger capture and light, so a real one can be far larger. The carrier is taken to be in its band, though many oxides trap holes by themselves. A host's atom between the sites, with an empty site beside it, has sometimes just swung aside by about 1 Å, with its bonds whole. A small v is a vacancy.", "notes_with_values_in_HSE06_unless_they_name_another_method": ["Some of these results are doubtful; see the notes after them."], "band_gap_eV": {"HSE06": 7.82, "DD-r²SCAN": 10.58, "HISS": 8.97, "r²SCAN": 6.61}, "level_above_valence_band_eV": {"HSE06": 1.1, "DD-r²SCAN": 2.52, "HISS": 1.71, "r²SCAN": 0.1}, "distance_between_the_minima_u½Å": {"HSE06": 13.36, "DD-r²SCAN": 14.32, "HISS": 14.05, "r²SCAN": 13.19}, "longest_move_of_an_atom_Å": {"HSE06": 0.97, "DD-r²SCAN": 1.01, "HISS": 0.99, "r²SCAN": 0.96}, "part_of_each_relaxation_energy_from_ions_beyond_the_cell_eV": 0.33, "states": [{"charge": 2, "net_spin_μB": 0, "structure_in_HSE06": "One Hf lies between the sites, with 6 O at 1.90 to 2.71 Å. One S lies between the sites, with 1 O at 1.78 Å and 1 Si at 2.23 Å. A 2-fold site of O is empty, 3.18 Å from the Hf and 1.26 Å from the S. A 4-fold site of Si is empty, 1.61 Å from the Hf and 2.09 Å from the S. The two empty sites are 1.62 Å apart. Those two atoms are 3.67 Å apart.", "relaxation_is_a_rough_one_from_an_extended_curve_in": "r²SCAN", "relaxation_energy_eV": {"HSE06": 2.29, "DD-r²SCAN": 2.77, "HISS": 2.68, "r²SCAN": 1.63}, "phonon_energy_meV": {"HSE06": 31, "DD-r²SCAN": 32, "HISS": 32, "r²SCAN": 28}, "Huang_Rhys_factor": {"HSE06": 66.0, "DD-r²SCAN": 79.0, "HISS": 76.0, "r²SCAN": 48.0}}, {"charge": 1, "net_spin_μB": 1, "structure_in_HSE06": "One Hf lies between the sites, with 5 O at 1.90 to 2.55 Å and 1 S at 2.74 Å. One S lies 0.46 Å from a 2-fold site of O, with 1 Si at 2.14 Å and 1 Hf at 2.74 Å. A 4-fold site of Si is empty, 1.27 Å from the Hf and 1.49 Å from the S. Those two atoms are 2.74 Å apart.", "relaxation_energy_eV": {"HSE06": 3.9, "DD-r²SCAN": 4.31, "HISS": 4.21, "r²SCAN": 3.75}, "phonon_energy_meV": {"HSE06": 16, "DD-r²SCAN": 15, "HISS": 15, "r²SCAN": 16}, "Huang_Rhys_factor": {"HSE06": 230.0, "DD-r²SCAN": 260.0, "HISS": 250.0, "r²SCAN": 220.0}}], "electron_capture": {"reaction": "Hf_Si–S_O(+2) + e⁻ → Hf_Si–S_O(+1)", "centre": "attractive", "energy_released_eV": {"HSE06": 6.73, "DD-r²SCAN": 8.06, "HISS": 7.26, "r²SCAN": 6.51}, "barrier_rests_on_an_extended_curve_in": "HSE06 and HISS", "barrier_on_the_curves_eV": {"DD-r²SCAN": "not found, as too few points count"}, "Marcus's_barrier_eV": {"HSE06": 1.07, "DD-r²SCAN": 1.45, "HISS": 1.06}, "emitted_light_eV": {"HSE06": 2.83, "DD-r²SCAN": 3.76, "HISS": 3.05, "r²SCAN": 2.76}, "its_width_at_0_K_eV": {"HSE06": 0.71, "DD-r²SCAN": 0.74, "HISS": 0.73, "r²SCAN": 0.71}, "doubts_on_the_cross_section": "With the coupling at Hf_Si–S_O(+2) instead, HSE06 gives 2.6e-23 cm². An attractive centre often captures much faster through its hydrogen-like states.", "direct_multiphonon_cross_section_at_300_K_cm²": {"HSE06": 5.6e-21, "HISS": 5.5e-22, "r²SCAN": 1.8e-20}, "its_range_among_the_hybrids_in_decades": 1.0, "in_HSE06": {"coupling_eV_per_u½Å": 0.078, "coupling_taken_at": "Hf_Si–S_O(+1)", "Sommerfeld_factor_at_300_K": 51.0, "coefficient_at_300_K_cm³_per_s": 9.3e-14, "cross_section_cm²": {"150 K": 8.4e-22, "450 K": 4.2e-20}, "its_activation_energy_near_300_K_eV": 0.11}}, "hole_capture": {"reaction": "Hf_Si–S_O(+1) + h⁺ → Hf_Si–S_O(+2)", "centre": "repulsive", "energy_released_eV": {"HSE06": 1.1, "DD-r²SCAN": 2.52, "HISS": 1.71, "r²SCAN": 0.1}, "barrier_on_the_curves_eV": {"DD-r²SCAN": 0.03}, "Marcus's_barrier_eV": {"HSE06": 0.32, "DD-r²SCAN": 0.07, "HISS": 0.22}, "absorbed_light_that_frees_the_carrier_eV": {"HSE06": 5.0, "DD-r²SCAN": 6.82, "HISS": 5.92, "r²SCAN": 3.85}, "no_cross_section": "No usable electron–phonon coupling was obtained."}, "agreement_between_methods": {"the_level_lies": {"in the gap's lower half": "HSE06, DD-r²SCAN, HISS and r²SCAN"}, "the_lower_barrier_on_the_curves_is": {"the hole's": "HSE06, HISS and r²SCAN"}, "the_electron's_capture_is": {"inverted": "HSE06, DD-r²SCAN, HISS and r²SCAN"}, "the_hole's_capture_is": {"not inverted": "HSE06, DD-r²SCAN, HISS and r²SCAN"}, "range_of_λ_among_the_hybrids_as_percent_of_its_mean": 13}, "atoms_in_HSE06": {"orbital_that_takes_the_carrier": "By Löwdin's projections at x = 0.44 and one k-point, which can make like atoms differ, it has 70% on S1 (mostly p) and 13% on O2 (mostly p), and 0% on the half of the atoms that is furthest from the defect.", "bonds_and_near_distances_that_change_most_Å_from_+2_to_+1": ["O2–S1 1.783 → 3.308", "O6–Hf1 2.711 → 3.656", "Hf1–S1 3.666 → 2.736", "O5–Hf1 2.357 → 2.552", "O2–Si2 1.764 → 1.612", "Si3–O2 1.749 → 1.605"], "columns": "atom | place at x = 0, in Å from the defect's middle | move to x = 1, in Å | moments at x = 0 and 1, in μB | Bader charges likewise", "nearest_atoms": ["Hf1 | -1.70 0.34 -1.16 | 0.29 0.10 0.20 | 0.00 0.01 | 2.74 2.71", "S1 | 1.54 0.14 0.53 | -0.90 -0.28 0.22 | 0.00 0.81 | -0.11 -0.68", "Si1 | 1.37 -1.86 1.50 | -0.27 -0.23 0.01 | 0.00 0.04 | 3.23 3.24", "O1 | -1.45 1.23 0.49 | -0.31 0.25 0.09 | 0.00 0.02 | -1.47 -1.49", "O2 | 3.25 0.62 0.74 | 0.40 0.57 -0.35 | 0.00 0.00 | -1.46 -1.68", "O3 | -1.25 -1.50 -0.76 | -0.52 0.07 -0.27 | 0.00 0.00 | -1.47 -1.49", "O4 | 0.00 0.79 -1.95 | 0.27 0.01 0.08 | 0.00 0.03 | -1.48 -1.48", "O5 | -4.03 0.69 -1.25 | 0.10 -0.01 0.00 | 0.00 0.00 | -1.66 -1.66", "O6 | -2.44 -1.53 -2.99 | 0.05 -0.52 -0.47 | 0.00 0.00 | -1.67 -1.68", "Si2 | 3.44 2.12 1.65 | 0.08 0.21 -0.12 | 0.00 0.00 | 3.34 3.35", "Si3 | 4.52 -0.17 -0.16 | 0.05 0.23 -0.10 | 0.00 0.00 | 3.34 3.35"]}, "curves_in_HSE06": {"columns": "x | Q in u½Å | the cell's energy in eV above its own minimum, of Hf_Si–S_O(+2) | of Hf_Si–S_O(+1). Brackets mark a point that the curve leaves out, as one charge's electrons are changing their state there or before it, and a dash one that wasn't obtained.", "points": ["-0.28 | -3.80 | 2.653 | –", "-0.22 | -2.99 | 1.445 | (7.006)", "-0.16 | -2.13 | 0.632 | 5.849", "-0.11 | -1.44 | 0.257 | 5.015", "0.00 | 0.00 | 0.000 | 3.568", "0.11 | 1.48 | 0.170 | 2.486", "0.22 | 2.97 | 0.536 | 1.762", "0.33 | 4.45 | 0.958 | 1.294", "0.44 | 5.94 | 1.342 | 0.988", "0.56 | 7.42 | 1.570 | 0.754", "0.67 | 8.91 | 1.697 | 0.479", "0.78 | 10.39 | 1.776 | 0.226", "0.89 | 11.88 | 1.848 | 0.060", "1.00 | 13.36 | 1.953 | 0.000", "1.17 | 15.67 | 2.281 | 0.171", "1.32 | 17.60 | 2.808 | 0.629", "1.46 | 19.51 | 3.628 | 1.422", "1.60 | 21.45 | (4.800) | 2.615"]}, "host_crystal": {"primitive_cell_Å": ["4.9192 0.0000 0.0000", "-2.4596 4.2602 0.0000", "0.0000 0.0000 5.4160"], "supercell_matrix": [[-2, 1, 0], [-2, -3, 0], [2, 1, 2]], "nearest_image_Å": 13, "means_over_directions_in_r²SCAN": {"optical_permittivity": 2.4, "static_permittivity": 4.5, "mean_longitudinal_optical_phonon_meV": 124}, "masses_of_one_band_and_valley_in_HSE06": {"electron": {"density_of_states": 0.49, "harmonic_mean": 0.49}, "hole": {"density_of_states": 4.2, "harmonic_mean": 3.0}}}, "notes_on_the_results": {"notes_with_values_in_HSE06_unless_they_name_another_method": ["In Hf_Si–S_O(+2), Hf has left its site.", "In Hf_Si–S_O(+2), S has left its site.", "The search for starts, in HSE06 or r²SCAN, met a state well under its own lowest Hf_Si–S_O(+2), at this charge or another, in which the host had rearranged further or another defect had formed. That state wasn't taken as a start.", "In the search for starts Hf_Si–S_O(+2) had another spin within 0.1 eV, so its spin is undecided.", "In r²SCAN the search's lowest Hf_Si–S_O(+2) had a net spin of 2 μB, but that method's values here are at HSE06's spin.", "At the other charge's structure Hf_Si–S_O(+2) has a lower electronic state than the one whose values are given: by 0.63 eV in HSE06 (net spin 2 μB), 1.07 eV in DD-r²SCAN (net spin 2 μB) and 0.85 eV in HISS (net spin 2 μB).", "In Hf_Si–S_O(+1), Hf has left its site.", "In HSE06, DD-r²SCAN, HISS and r²SCAN an atom moves by over 0.6 Å, so one straight vibration describes the change only roughly.", "A level that involves a strongly relaxed state can depend on the cell. "]}, "run_times": ["HSE06 relaxation and search for lower electronic states in our DFT code, 3 runs (144 atoms): 22 to 35 s each on one H100.", "HSE06 in our DFT code: both charges' relaxations, the points of both curves, and the searches for lower electronic states (144 atoms): 250 s on one H100.", "HSE06 relaxation of the perfect supercell, and band edges in the primitive cell, in our DFT code (144 atoms): 15 s on one H200.", "HSE06 electron–phonon couplings with the band edges in our DFT code (144 atoms): 124 s on one H100.", "DD-r²SCAN in our DFT code: both charges' relaxations, the points of both curves, and the searches for lower electronic states (144 atoms): 345 s on one H100.", "DD-r²SCAN relaxation of the perfect supercell, and band edges in the primitive cell, in our DFT code (144 atoms): 14 s on one H200.", "HISS in our DFT code: both charges' relaxations, the points of both curves, and the searches for lower electronic states (144 atoms): 304 s on one H100.", "HISS relaxation of the perfect supercell, and band edges in the primitive cell, in our DFT code (144 atoms): 24 s on one H200.", "r²SCAN in our DFT code: both charges' relaxations, the points of both curves, and the searches for lower electronic states (144 atoms): 1,003 s on 32 vCPUs (AMD EPYC 9755).", "r²SCAN relaxation of the perfect supercell, and band edges in the primitive cell, in our DFT code (144 atoms): 10 s on 32 vCPUs (AMD EPYC)."]}